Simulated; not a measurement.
{"formula": "NdOs4Sb12", "space_group": "Im-3", "property": "pair of antisites", "of": {"defect": "Nd and Sb on each other's sites", "charge": 0}, "method": {"name": "r²SCAN supercell, relaxed in a fixed cell", "program": "our DFT code", "known_error": "It wasn't checked against measurement; in our tests larger cells changed it by up to 0.52 eV, and may change it by more where the two atoms aren't neighbours or leave their sites."}, "notes": ["Two nearby atoms of unlike elements, from among Nd, Os and Sb, were exchanged in a supercell of 51 atoms that repeats every 9.4 Å, and all atoms were relaxed in the fixed cell.", "The values leave out spin–orbit coupling.", "The remaining notes are on the crystal's structure and ground state.", "Nd is calculated as trivalent, with its 4f electrons held in the core, so their moment and levels are left out. Its PAW file is pslibrary's, regenerated with an added f projector that was set by agreement with VASP.", "The ground state's values with spin–orbit coupling are our DFT code's without it, plus the changes that VASP finds in r²SCAN, since our DFT code can't add it with our PAW files that hold 4f electrons in the core."], "caution": "Some of these results are doubtful; see the notes after them.", "values": {"energy_to_exchange_two_nearby_atoms_eV": 2.79}, "structure": {"cell": {"a": 9.362}, "sites": [["Nd", "2a", 0, 0, 0], ["Os", "8c", 0.25, 0.25, 0.25], ["Sb", "24g", 0, 0.1565, 0.3396]], "relaxed_in": "r²SCAN", "starting_structure": "a calculated one from the Materials Project"}, "ground_state": {"method": "r²SCAN", "program": "our DFT code", "energy_above_hull_meV_per_atom": 0, "magnetic_order_without_4f_moments": "none"}, "notes_on_the_results": {"notes": ["The cheapest pair is Nd–Sb (3.50 Å), whose exchange takes 2.79 eV.", "The mean distance to the atoms that were nearest to each site goes from 3.50 to 3.67 Å with Sb on Nd's site (1 Nd and 11 Sb, which end at 2.70 to 4.35 Å) and from 2.73 to 2.92 Å with Nd on Sb's site (2 Os and 1 Sb, which end at 2.68 to 3.40 Å). Those atoms are each site's nearest before the swap, and needn't be so afterwards. The distances that shorten by 0.4 Å or more, to under 3.6 Å, are 1 Sb–Sb from 3.50 to 2.70 Å and 2 Os–Sb from 4.05 to 2.94 Å. One Sb atom moves by 1.3 Å.", "The defect shifts the Fermi level of so small a cell, so the energy can lie 0.5 eV above a lone defect's.", "A learned potential (PET-OMat) gave DFT its first guesses. It finds the crystal itself ready to distort, which may be its own error, so it didn't look for other minima, and one may be lower. Also relaxed: Os–Sb (2.64 Å), 0.91 eV higher; Nd–Os (4.05 Å), 3.63 eV higher; another Nd–Os (4.05 Å), 3.64 eV higher. Part of that comparison is only on the relaxation's coarser k-points. Another Nd–Os (4.05 Å), which is much dearer, fails a check, so its own energy is unsure. Of the 18 atoms over 5.9 Å away, it moves 1 by more than the 0.5 Å that is allowed. The largest such move is Nd's 0.58 Å, so the supercell may be too small for it, or the crystal unstable.", "The remaining notes are on the crystal's structure and ground state.", "The ground state's Fermi level lies about 0.6 eV below a gap of about 0.4 eV, with 1 hole between them for every 17 atoms."]}, "run_times": {"this_property": ["The learned potential PET-OMat, relaxations of a supercell with an antisite pair, 2 runs (51 atoms): 67 s (1 defect position) and 86 s (3 defect positions) on 16 vCPUs (AMD EPYC).", "Our DFT code, r²SCAN relaxation in a fixed cell, 5 runs (51 atoms, 15 k-points): from 1.8 min (11 steps) to 3.3 min (13 steps) on 16 vCPUs (AMD EPYC), summing to 12 min.", "Our DFT code, r²SCAN single point, 11 runs: from 27 s (17 atoms, 432 k-points) to 7.2 min (51 atoms, 144 k-points) on 16 vCPUs (AMD EPYC), summing to 30 min.", "Our DFT code, r²SCAN single point (17 atoms, 45 k-points): 20 s on 4 vCPUs (AMD EPYC).", "Together these used 12 vCPU-hours.", "Its runs, timed or not, include those on the perfect crystal."]}}